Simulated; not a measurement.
{"formula": "Sr4CaO5", "space_group": "I4/m", "property": "Seebeck coefficient against doping and temperature", "of": {"carriers": "electrons"}, "method": {"name": "Boltzmann equation at a constant relaxation time, on HSE06's bands with spin–orbit coupling, as our own script fitted them to its levels and r²SCAN's", "program": "The DFT code and BoltzTraP2 26.3.1"}, "notes": ["BoltzTraP2 interpolated the bands from 302 k-points that symmetry leaves distinct, and misses further points near the edges by about 3 meV.", "Each mass is that of one parabolic band with as many electrons and the same conductivity or Seebeck coefficient.", "The values without an axis are for grains of all orientations side by side.", "While one sign of carrier conducts, the coefficient depends on how the relaxation time changes with energy, and not on its length. The second set of values has scattering in proportion to the density of states, which in doped crystals missed measurements by more, nearly always falling short, and sometimes had the wrong sign.", "The highest power factor is sought among the dopings of 10¹⁷ to 10²¹ per cm³ that give the coefficient the carriers' own sign, and leave the Fermi level within 0.5 eV of the gap.", "Doping only moves the Fermi level in the static crystal's bands, which is crude at 10²¹ per cm³. Phonon drag and polarons are left out, and whether the crystal can be so doped or so heated isn't calculated.", "The remaining notes are on the crystal's structure and ground state.", "The gap in r²SCAN is typically 20 to 30% too narrow, by our tests."], "caution": "Some of these results are doubtful; see the notes after them.", "values": {"net_doping_per_cm3": [1e+18, 1e+19, 1e+20, 1e+21], "seebeck_coefficient_microvolt_per_K": {"300 K": [-518, -322, -142, -36], "600 K": [-608, -410, -219, -67], "900 K": [-659, -461, -266, -95]}, "seebeck_coefficient_with_scattering_by_density_of_states_microvolt_per_K": {"300 K": [-468, -274, -107, -23], "600 K": [-561, -364, -178, -43], "900 K": [-613, -416, -223, -64]}, "seebeck_coefficient_by_axis_microvolt_per_K": {"a": {"300 K": [-520, -324, -142, -35], "600 K": [-609, -411, -220, -64], "900 K": [-658, -460, -265, -91]}, "c": {"300 K": [-515, -319, -140, -37], "600 K": [-606, -409, -218, -72], "900 K": [-660, -462, -268, -102]}}, "conductivity_over_relaxation_time_1e18_per_ohm_m_s": {"300 K": [0.053, 0.53, 5.3, 52], "600 K": [0.053, 0.53, 5.3, 51], "900 K": [0.052, 0.52, 5.2, 49]}, "conductivity_over_relaxation_time_by_axis_1e18_per_ohm_m_s": {"a": {"300 K": [0.052, 0.52, 5.3, 52], "600 K": [0.052, 0.52, 5.2, 50], "900 K": [0.052, 0.52, 5.1, 48]}, "c": {"300 K": [0.055, 0.55, 5.4, 51], "600 K": [0.054, 0.54, 5.3, 51], "900 K": [0.053, 0.53, 5.2, 51]}}, "fermi_level_above_the_conduction_band_bottom_eV": {"300 K": [-0.09, -0.03, 0.06, 0.29], "600 K": [-0.23, -0.11, 0.02, 0.29], "900 K": [-0.4, -0.22, -0.03, 0.27]}, "conductivity_mass_in_electron_masses": {"300 K": [0.53, 0.53, 0.53, 0.54], "600 K": [0.53, 0.53, 0.54, 0.56], "900 K": [0.54, 0.54, 0.54, 0.57]}, "seebeck_mass_in_electron_masses": {"300 K": [1.2, 1.2, 1.2, 1.2], "600 K": [1.2, 1.2, 1.2, 1.1], "900 K": [1.2, 1.2, 1.2, 1.1]}, "highest_power_factor_over_relaxation_time_1e10_W_per_m_K2_s": {"300 K": 11, "600 K": 30, "900 K": 51}, "doping_at_that_power_factor_per_cm3": {"300 K": 1e+20, "600 K": 3e+20, "900 K": 5e+20}, "seebeck_coefficient_at_that_power_factor_microvolt_per_K": {"300 K": -132, "600 K": -132, "900 K": -146}, "gap_of_these_bands_eV": 4.86}, "structure": {"cell": {"a": 8.044, "c": 5.101}, "sites": [["Sr", "8h", 0.2021, 0.3995, 0], ["Ca", "2a", 0, 0, 0], ["O", "2b", 0, 0, 0.5], ["O", "8h", 0.0952, 0.7102, 0]], "relaxed_in": "r²SCAN", "starting_structure": "a calculated one from the Alexandria database"}, "ground_state": {"method": "r²SCAN", "program": "dft", "energy_above_hull_meV_per_atom": 20, "magnetic_order": "none"}, "notes_on_the_results": {"notes": ["The bands are r²SCAN's, corrected by a fit to HSE06's own levels at 39 k-points. Near the edges the fit misses a point that is left out of it by about 4 meV, on average.", "The bands have a gap of 4.86 eV, against a gap of 3.85 eV in r²SCAN with spin–orbit coupling.", "Within 0.3 eV of their bottom, the conduction bands have minima at the zone-boundary point k = (0.5, 0.5, 0) (2 valleys) and at the zone-boundary point k = (1, 0, 0) (one valley, 0.01 eV higher). Here k is in the reciprocal axes of the conventional cell. Valleys with a barrier of under 15 meV between them count as one."], "on_the_method": {"known_error": "In our only tests with gaps over 1 eV in r²SCAN, on three oxides and TiCoSb, whose gaps reach 2.2 eV, it fell short of all 14 measured coefficients, typically by a third."}}, "run_times": {"this_property": ["r²SCAN+SOC single point with band energies, 4 runs (10 atoms, 48 k-points): from 14 s (bands at 42 k-points) to 23 s (bands at 118 k-points) on 16 vCPUs (AMD EPYC), summing to 79 s.", "r²SCAN+SOC single point with band energies, 2 runs (10 atoms, 48 k-points): 13 s (bands at 4 k-points) and 17 s (bands at 9 k-points) on 4 vCPUs (AMD EPYC).", "Gaussian-process model of a hybrid's correction to the bands, 3 runs: 2 to 3 s each on 4 vCPUs, summing to 7 s.", "HSE06+SOC single point with band energies, 2 runs (10 atoms, 45 k-points, light settings): 71 s (bands at 18 k-points) and 83 s (bands at 12 k-points) on 16 vCPUs (AMD EPYC).", "BoltzTraP2, band interpolation and Boltzmann transport (10 atoms, 17 bands, 302 irreducible k-points): 10 s on 4 vCPUs (Intel Xeon).", "BoltzTraP2, band interpolation and search for valleys (10 atoms, 17 bands, 302 irreducible k-points): 4 s on 4 vCPUs (Intel Xeon).", "Together these used 66 vCPU-minutes."]}}